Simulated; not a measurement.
{"formula": "Ni2IrAu", "space_group": "P4/mmm", "property": "magnetic ordering temperature, exchange couplings and magnons", "method": {"name": "r²SCAN linear response, with a classical Monte Carlo", "program": "The DFT code and UppASD 6.0.2"}, "notes": ["The spins are turned slightly, with all the electrons free to relax, and the energy is mapped on E = −Σ J e·e over pairs of unit vectors, so a positive J favours parallel spins.", "The Curie–Weiss temperature is much rougher than an ordering temperature, and can have the wrong sign where couplings compete.", "A coupling's neighbours are the number of such pairs that an atom of its first site has, on average.", "The values leave out spin–orbit coupling.", "The remaining notes are on the crystal's structure and ground state.", "r²SCAN can give a metal moments that are too large, or that the real one lacks, and can choose the wrong order."], "caution": "Some of these results are doubtful; see the notes after them.", "structure": {"cell": {"a": 2.71, "c": 7.242}, "sites": [["Ni", "2g", 0, 0, 0.2345], ["Ir", "1c", 0.5, 0.5, 0], ["Au", "1d", 0.5, 0.5, 0.5]], "relaxed_in": "r²SCAN", "starting_structure": "a calculated one from the Alexandria database"}, "values": {"neel_temperature_K": 304, "mean_field_temperature_K": 502, "curie_weiss_temperature_K": 429, "model_keeps_the_order": true, "magnon_bandwidth_meV": 770, "fastest_magnon_speed_km_per_s": 16, "mean_spins_with_what_they_induce_μB": {"Ni": 0.66, "Ir": 0.63}, "chief_couplings": [{"pair": "Ni–Ir", "distance_Å": 2.56, "neighbours": 4, "spins": "parallel", "J_meV": 17.4}, {"pair": "Ni–Ir", "distance_Å": 4.61, "neighbours": 8, "spins": "parallel", "J_meV": 1.7}, {"pair": "Ni–Ni", "distance_Å": 2.71, "neighbours": 4, "spins": "parallel", "J_meV": 5.6}, {"pair": "Ni–Ni", "distance_Å": 3.4, "neighbours": 1, "spins": "parallel", "J_meV": -2.6}, {"pair": "Ni–Ni", "distance_Å": 3.84, "neighbours": 5, "spins": "20% opposed", "J_meV": -2.2}, {"pair": "Ni–Ni", "distance_Å": 5.12, "neighbours": 4, "spins": "parallel", "J_meV": -3.2}, {"pair": "Ir–Ir", "distance_Å": 2.71, "neighbours": 4, "spins": "parallel", "J_meV": 8.2}, {"pair": "Ir–Ir", "distance_Å": 3.83, "neighbours": 4, "spins": "parallel", "J_meV": 2.0}, {"pair": "Ir–Ir", "distance_Å": 5.42, "neighbours": 4, "spins": "parallel", "J_meV": -5.3}]}, "ground_state": {"method": "r²SCAN", "program": "dft", "energy_above_hull_meV_per_atom": 88, "magnetic_order": "antiferromagnetic", "kind_of_order_is_decided_in_this_method": false}, "notes_on_the_results": {"notes": ["In this calculation it is a metal.", "All of one atom's couplings add up to: Ni +87.6, Ir +185 meV. In such a sum each counts as positive where it favours this order. The model fades them out between 12 and 24 Å, and each sum is of the faded ones, though the chief couplings are given whole. In the model, parallel spins lie 3.6 meV per spin above this order, with the structure held.", "In the model this order is stable against every small turn, so no spiral, canting or other order lies lower.", "Moments this small change their size as they turn, which the model leaves out, so the temperatures may be wrong by a factor of two or more. Couplings that oppose this order cancel 38% of those that favour it. The Monte Carlo's figure is sensitive to errors in that share.", "The magnons are from linear spin-wave theory without anisotropy. The long waves' speed in the slowest direction couldn't be settled. The higher magnons would be broadened by the electrons' spin flips. The model holds these small moments at a fixed size, so its magnons may be far off.", "The response is on a k-mesh of 800 points, with a smearing of 0.1 eV.", "A metal's distant couplings converge slowly. In our test on 142 metals of up to 16 atoms, by the force theorem, a k-mesh 1.5 times as fine, with the couplings faded out by 36 Å, changed the mean-field temperature by a median 1%. It changed those stiffnesses and magnon speeds that we would give as values by a median 3%, and one in ten by over 14%, and it reversed the order's stability against small turns in 9 of the metals.", "The remaining notes are on the crystal's structure and ground state.", "The magnetic order is undecided, since the lowest states are too close to rank with confidence."]}, "run_times": {"this_property": ["r²SCAN single point (8 atoms, 128 k-points, spin-polarised, light settings): 10 s on 4 vCPUs (Intel Xeon).", "r²SCAN single point with exchange couplings (8 atoms, 800 k-points, spin-polarised): 24 min on 8 vCPUs (Intel Xeon).", "UppASD, classical Heisenberg Monte Carlo temperature scan with the model's ground state and spin waves (6 spins and 9,718 couplings per cell, supercells of some thousands of spins): 22 min on 4 vCPUs (AMD EPYC).", "Together these used 4.7 vCPU-hours."]}}